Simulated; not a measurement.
{"film": "amorphous In–Ga–Zn oxide (In:Ga:Zn = 1:2:1)", "defect": "an oxygen vacancy", "method": "Plane-wave PAW DFT in VASP 6.6.1, with the potentials In_d, Ga_d_GW, Zn, O and H, at 450 eV, in a periodic amorphous cell of about 72 metal atoms, made self-consistent at the one k-point (¼, ¼, ¼). Each run begins with a rough one in PBEsol, which in a charged cell gives a BRMIX warning, as it starts from neutral atoms. Every run is a single point at a structure that r²SCAN relaxed in our DFT code, in a cell that a learned potential had quenched. A defect's structure is a minimum from a search about one site. It needn't be the lowest there, nor its charge the stable one. The cell has one defect for about 100 O, and a uniform background cancels any charge. Its O are matched to the perfect film's by the least movement, which also names any vacant site, and a distance from the defect is from the nearest of that site and its H. The O K edge is the absorption of X-rays by one O's 1s electron, in the dipole approximation, as the mean of three polarisations. The cell is made self-consistent, without spin, with a whole 1s electron or half of one taken from that O and from the cell, in the meta-GGA r²SCAN or LAK. With that density held, the empty levels are found at four special k-points. A line's energy is its level, plus the cost in total energy of the whole hole in the same functional, plus one constant for each method, which puts crystalline ZnO's highest peak at 537.6 eV, the median of seven published spectra, which span 1.1 eV. Lines are Gaussians, 1 eV wide at half height, and there are no vibrations or excitations of a second electron. Everything is for 528 to 548 eV. The edge is where the cross-section first reaches 0.25 Mb, the mean energy is weighted by it, and a peak is a maximum that stands out by 3% of the highest. An initial-state shift is the depth of r²SCAN's 1s level with no hole, less the mean in the perfect cell. For that, the levels of the half of the atoms that lie furthest from the defect are aligned with the perfect cell's. The O is the hydroxyl's, or at a vacancy the one within 4 Å whose level the vacancy changes most, up or down. It's compared with the O at the same site of the perfect film. A film's spectrum would be the mean over all its O. In, Ga and Zn count as bonded to O within 2.65, 2.35 and 2.5 Å, and to H within 2.45, 2.2 and 2.25, and H to O within 1.3.", "film's_making": "The film is modelled by 8 cubic, periodic and stoichiometric cells of 171 atoms, with no surface and no hydrogen of their own. A learned potential cooled each from a melt, at 10 K/ps from 1,900 to 700 K, at no pressure. r²SCAN relaxed the cells to zero pressure, though a cube keeps a shear stress of about 1 GPa, and aged them: it put a vacancy (neutral, and +2) or a proton at each O, or a hydride beside each metal atom, relaxed, undid that and relaxed again, and kept any form that was over 0.04 eV lower with no O–O or metal–metal bond. A wider search can still find lower ones. A sputtered or ALD film isn't made so, and its structure may differ.", "known_errors": "At three sites in r²SCAN with a whole hole, a 3×3×3 mesh in place of the four k-points changed the cross-section by 1% on average, and moved the edge and peaks by at most 0.1 eV, though a faint peak can come or go. No larger cell was tried, and no second code has repeated a spectrum.", "lab_check": "Six measured peaks of crystalline β-Ga₂O₃, In₂O₃ and Mg(OH)₂ were compared with our nearest ones. On the scale that we had fixed beforehand, from the highest peaks of ZnO and MgO, r²SCAN's with a whole hole were 1.0 eV off on average, or 30% of the peaks' spacing, which misses our bar of 15%. That matched different peaks of MgO, so after seeing the spectra we set the scale here on ZnO alone. On it the miss is 0.5 eV (15%) with a whole hole in either functional, which is no fresh test. Half a hole does as well on the oxides, but gives no separate first peak in the hydroxide. The heights weren't checked, and we found no measured spectrum of a film like these or of a defect.", "series": "O K edges: oxygen vacancies in amorphous In–Ga–Zn oxide (In:Ga:Zn = 1:2:1)", "cell": {"name": "cell 2, site 126", "atoms_with_no_defect": "In18 Ga36 Zn18 O99", "side_Å": 12.88, "film's_density_g/cm³": 5.66}, "charge": "0", "metals_about_the_vacant_site_in_the_perfect_film": "In3", "atoms_within_4_Å_of_the_defect_or_described_below,_by_their_numbers_in_this_cell,_xyz_in_Å": "the vacant site: 0.00 0.00 0.00; In 16: 1.78 0.28 0.13; In 12: -0.38 2.00 0.12; O 79: 1.61 -1.88 -0.83; In 11: -0.48 -2.07 -1.55; O 162: -2.17 -0.78 -1.52; O 117: 1.22 2.52 -1.28; O 130: -1.66 2.31 -1.48; O 83: 1.43 2.59 1.27; O 109: -1.97 2.05 1.51; Ga 38: -2.27 0.89 -2.39; O 136: -0.50 -3.53 -0.15; O 125: 3.21 0.35 -1.68; O 84: 3.41 0.05 1.43; O 123: -1.10 -0.53 3.68; Ga 23: 3.21 -1.51 -1.74; Zn 65: 1.63 1.99 -3.04", "about_this_form": ["In r²SCAN this form's highest filled level lies 0.3 to 0.7 eV under the conduction edge. ", "The perfect film here is a lower form of the cell, to which the search for this defect led.", "The film doesn't go back once this defect is undone, so its changes include a lasting rearrangement."], "O": "atom 117", "is": "the most changed O within 4 Å", "neighbours_(and_how_many_O_each_metal_has)": "Ga at 1.86 Å (5 O), Zn at 1.88 Å (4 O), In at 2.20 Å (5 O)", "from_the_defect_Å": 3.08, "in_the_perfect_film": "Zn at 1.89 Å (4 O), Ga at 1.90 Å (5 O), In at 2.26 Å (6 O), In at 2.29 Å (6 O)", "moved_from_there_Å": 0.29, "initial-state_shift_in_r²SCAN_eV": -0.92, "of_which_the_change_from_the_perfect_film_eV": -0.63, "absorption_in_the_perfect_film": {"cross-section_in_Mb_at_every_0.5_eV_from_528_eV": {"r²SCAN, whole hole": "0.00 0.00 0.00 0.00 0.00 0.01 0.03 0.09 0.20 0.39 0.65 0.87 0.98 1.00 0.95 0.85 0.75 0.64 0.65 0.70 0.66 0.60 0.63 0.64 0.62 0.59 0.55 0.56 0.55 0.46 0.44 0.48 0.47 0.42 0.37 0.37 0.36 0.32 0.29 0.29 0.31", "r²SCAN, half a hole": "0.00 0.00 0.00 0.00 0.01 0.03 0.07 0.14 0.24 0.39 0.58 0.73 0.87 0.97 0.98 0.99 0.89 0.82 0.84 0.83 0.73 0.72 0.76 0.76 0.75 0.72 0.74 0.76 0.66 0.56 0.55 0.58 0.58 0.50 0.47 0.45 0.40 0.36 0.34 0.35 0.38", "LAK, whole hole": "0.00 0.00 0.00 0.00 0.00 0.01 0.04 0.10 0.22 0.42 0.67 0.87 0.97 0.98 0.93 0.83 0.73 0.63 0.64 0.67 0.61 0.55 0.58 0.59 0.58 0.56 0.54 0.54 0.53 0.46 0.43 0.45 0.46 0.43 0.37 0.36 0.35 0.31 0.28 0.29 0.31"}, "peaks_in_eV_(and_Mb)": {"r²SCAN, whole hole": "534.4 (1.00), 537.5 (0.70), 539.3 (0.64), 543.7 (0.48)", "r²SCAN, half a hole": "535.4 (0.99), 537.2 (0.85), 539.3 (0.76), 541.4 (0.76), 543.7 (0.59)", "LAK, whole hole": "534.4 (0.98), 537.5 (0.67), 539.3 (0.59)"}, "edge_eV": {"r²SCAN, whole hole": 532.16, "r²SCAN, half a hole": 532.04, "LAK, whole hole": 532.11}, "mean_energy_eV": {"r²SCAN, whole hole": 538.73, "r²SCAN, half a hole": 539.01, "LAK, whole hole": 538.69}}, "absorption_with_the_defect": {"cross-section_in_Mb_at_every_0.5_eV_from_528_eV": {"r²SCAN, whole hole": "0.00 0.00 0.00 0.01 0.02 0.06 0.11 0.20 0.27 0.38 0.62 0.82 0.81 0.74 0.81 0.83 0.71 0.66 0.71 0.74 0.68 0.61 0.58 0.59 0.58 0.56 0.59 0.61 0.54 0.54 0.57 0.53 0.44 0.41 0.39 0.33 0.31 0.32 0.31 0.29 0.32", "r²SCAN, half a hole": "0.00 0.00 0.01 0.04 0.07 0.11 0.18 0.23 0.29 0.42 0.62 0.75 0.71 0.72 0.83 0.87 0.81 0.81 0.89 0.88 0.77 0.70 0.68 0.66 0.67 0.72 0.77 0.73 0.69 0.69 0.69 0.62 0.57 0.54 0.46 0.41 0.39 0.37 0.34 0.35 0.37", "LAK, whole hole": "0.00 0.00 0.00 0.01 0.03 0.07 0.12 0.21 0.28 0.41 0.64 0.80 0.78 0.73 0.80 0.79 0.68 0.65 0.70 0.70 0.64 0.57 0.53 0.55 0.56 0.56 0.58 0.58 0.53 0.52 0.54 0.50 0.43 0.40 0.38 0.33 0.32 0.32 0.30 0.29 0.31"}, "peaks_in_eV_(and_Mb)": {"r²SCAN, whole hole": "533.7 (0.84), 535.3 (0.84), 537.4 (0.74), 541.3 (0.61), 543.0 (0.57)", "r²SCAN, half a hole": "533.6 (0.75), 535.4 (0.87), 537.2 (0.90), 541.0 (0.77)", "LAK, whole hole": "533.6 (0.81), 535.2 (0.82), 537.2 (0.71), 541.3 (0.59)"}, "edge_eV": {"r²SCAN, whole hole": 531.81, "r²SCAN, half a hole": 531.72, "LAK, whole hole": 531.76}, "mean_energy_eV": {"r²SCAN, whole hole": 538.79, "r²SCAN, half a hole": 539.0, "LAK, whole hole": 538.74}}, "change_from_the_perfect_film_eV": {"edge": {"r²SCAN, whole hole": -0.36, "r²SCAN, half a hole": -0.32, "LAK, whole hole": -0.35}, "mean energy": {"r²SCAN, whole hole": 0.06, "r²SCAN, half a hole": -0.01, "LAK, whole hole": 0.05}}, "run_times": ["r²SCAN ground state, with core levels and field gradients, in VASP, 2 runs (170 to 171 atoms): 711 to 792 s each on 16 vCPUs (AMD EPYC).", "r²SCAN single point with a core hole, and its absorption at that density, in VASP, 2 runs (170 to 171 atoms): 1,645 to 2,378 s each on 16 vCPUs (AMD EPYC).", "r²SCAN single point with half a core hole, and its absorption at that density, in VASP, 2 runs (170 to 171 atoms): 2,010 to 2,475 s each on 16 vCPUs (AMD EPYC, Intel Xeon).", "LAK single point with a core hole, and its absorption at that density, in VASP, 2 runs (170 to 171 atoms): 1,652 to 1,921 s each on 16 vCPUs (AMD EPYC, Intel Xeon).", "LAK ground state, with core levels and field gradients, in VASP, 2 runs (170 to 171 atoms): 769 to 801 s each on 16 vCPUs (Intel Xeon)."]}